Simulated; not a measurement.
{"film": "RhAl", "face": "RhAl(110)", "precursor": "RhCl3", "co_reactants": ["AlI3", "H2"], "about": "A calculated cycle of thermal atomic layer deposition (ALD), in growth on one face of the film itself, so it says nothing of nucleation on another material. Its values are calculated, and use a measurement only where they say so. The precursor and the process may never have been tried, and volatility wasn't calculated. * marks an adsorbed species, (g) a gas and (s) a solid. Formulas show which atoms are joined, and no multiple bonds.", "caveat": "In rev-vdW-DF2's tests of this slab with Cl, CO and an adatom, a finer k-mesh than the energies' moved an energy of adsorption by up to 0.04 eV (2.3%), a wider cell (where the site was the same) by 0.009 eV (0.5%), and more held layers by 0.06 eV (3.7%), where the percentages are of those energies' mean size.", "series": ["Thermal ALD on RhAl(110) with AlI3 and then H2, in which the metal's precursor changes", "Thermal ALD on RhAl(110) from RhCl3, in which the co-reactant changes", "Thermal ALD from RhCl3 and AlI3 and then H2, in which the film or its face changes"], "conditions": "RhCl3 at 10 Pa for 2 s, then AlI3 at 100 Pa for 10 s, then H2 at 100 Pa for 10 s, each followed by 5 s in vacuum. Single RhCl3 units are in equilibrium with larger molecules, which are taken to land as such units with no barrier. Single AlI3 units are in equilibrium with larger molecules, which are taken to land as such units with no barrier.", "method": {"slab": "The slab was cut from the crystal at rev-vdW-DF2's lattice (a = 2.990 Å), and is 6.4 Å thick, with its lowest 50% of atoms held and Al and Rh outermost. In rev-vdW-DF2 it had the lowest surface energy of 8 endings of 5 low-index faces that aren't polar, each in its smallest cell, at chemical potentials midway between those of the film's equilibria with its two neighbouring solids.", "dft": "Plane-wave PAW DFT in our DFT code. Each adsorbed fragment and each step was calculated alone on a slab about 11 to 14 Å wide. Learned potentials proposed poses and paths, and rev-vdW-DF2 gave the structures and the adsorbates' harmonic vibrations. r²SCAN+rVV10, optB88-vdW and RPBE are single points on those. optB88-vdW is close kin to rev-vdW-DF2, so their agreement shows little. RPBE has no dispersion, and can leave a molecule unbound on those structures, which acts as a false barrier to its landing, so its kinetics means little for bulky precursors.", "network": "The steps were listed by rule: the loss of each ligand, the scissions of small fragments, chosen transfers of H and of ligands, and the ways to volatile products. A step outside that list may be faster. A metal complex or silane that any of our cycles doses is taken only in the pose in which it lands, even where a step makes it on the face. Some have a form that is lower by 0.2 to about 2 eV, so such a step can be far too slow. The co-reactant by itself runs on all this cycle's steps, which depend on the precursor's ligands, so its own deposit, and whether growth counts as self-limited, can differ greatly between cycles on one face.", "rates": "Harmonic transition-state theory, on the adsorbates' own modes less a saddle's lowest, with those under 50 cm⁻¹ raised to that, and ideal gases with their full entropy. There's no tunnelling, and equivalent paths count once. Diffusion and a molecule's landing in its adsorbed state are assumed to have no barrier. An atom joins or leaves a solid, with no barrier, as a bare adatom. On a flat face a lone one usually lies well above the solid, so the last ligand may leave more easily at a real step or island. A metal atom can also do so with one of the face's O, as at a kink, and in a further run with one halogen. Either can give etching, which may or may not be real. Where DFT's layers of a compound film's own elements, or of Al or Zn, gather into islands, atoms also pass straight between those and the solids, which can speed etching as well as growth, though a step's values are a lone adatom's. Other atoms first have to leave theirs.", "simulation": "Our own mean-field rate equations, with 15 sites a nm² and nothing fitted to measurements, ran from the clean face for up to 100 cycles. Residues can go on building up for thousands, so even a growth that isn't marked as still changing may later fall, or stop. By-products never return, one with a metal, Si or B but no C or H leaves no faster than its vapour pressure in that functional allows (where it isn't also a reactant, and the calculated solids and 100 Pa of O2 can make it up; RPBE's is often many powers of ten above the others', and can give false etching), and the face keeps its structure. In a cycle, residues stay on top and block the face, and a solid that their chemical potentials favour is only noted. The precursor was also run by itself, on the steps that all its cycles on this face share, and once more with its metal's carbides, nitrides, oxides and phosphides free to grow and one atomic layer of the film within reach. Any carbon of its own can also become graphite, with no barrier, in a third such run, and in no other. In those three its own O, and its N except on a nitride, are crowded as its other fragments are. No other solid has a surface of its own, so the model can miss the growth of an oxide that ends a real window. The cycles ended sooner only where they repeated exactly, or were very slow to integrate. Any others are marked as still changing if their deposit varied by over 5% plus 0.005 atoms a nm² in the last 30, unless they swing. A swing's mean can depend on the time steps. The metal and each calculated compound of the film's two elements can grow, with no barrier to nucleation or to mixing, though a bare metal atom reaches a compound only through its pure solid, and one atomic layer of the earlier film can react in each cycle, or in the whole of a reactant's run by itself. Many windows rest on that depth. Bare foreign adatoms that are under 1e-20 a site name no solid, unless the face also holds islands of them, or bare carbon chains.", "crowding": "A fragment's binding weakens as in DFT's layers of it, or of one with the same two or more atoms other than H, and steeply beyond the densest, which a small cell can make too sharp for a large ligand. Any other, and NH3, is raised by the layer's spreading pressure times its van der Waals footprint, and if it's volatile by at most its binding. Any attraction in DFT's layers is left out, unless single atoms gather into islands. A gas with a calculated vapour pressure counts as volatile above 1e-4 Pa, a sharp switch that can itself start or stop the growth. Only this cycle's own layers lend their curves, so another cycle on this face may crowd the same fragment differently. A molecule that may lie on top of the layer takes almost no room, so one that evaporates slowly can pile up past a layer. A metal complex's saddle is raised as its reactants are, and any other by the mean of its two sides. There are no hydrogen bonds between unlike species, so NH3 and H2O are hindered too much. In 5678 of our rev-vdW-DF2 calculations of a fragment or a saddle in a layer of another, made after this rule was chosen, the mean rise was 0.52 eV, and 0.80 eV by this rule, whose mean error was 0.50 eV (77% of the rises' mean size). 40% of those layers were of O, CO, Cl or F, and 75% on pure metals. A full layer can jam, since a step's products need their whole size in it, which can give a false lack of growth. Growth can be very sensitive to those sizes: making one residue 7% smaller cut one cycle's a hundredfold, and giving fragments that differ only in H their own sizes, in place of one, moved some onsets by over 200 K, in several functionals alike. The model also assumes that H crowds only H, that bare metal atoms crowd only each other, that a co-reactant's own O, N, halogen, Si, B, Al or Zn species crowd only each other (but for O beside a halide or oxide precursor), and that all the rest crowd each other. In DFT's layers those groups do crowd each other. The assumption stands in for a real layer's defects and for reactions on top of it, so the groups' amounts can add up to more than a real face holds. One further run has a single group."}, "checks_against_measurements": ["This model missed our pass mark against published processes (70% of each outcome right, and temperatures within 50 K, better than guessing their median and 75% in order). So did an earlier version, whose cases guided its changes. It ran at its own doses, on flat faces, and is fitted to no case, but wasn't built blind to any. Growth counted, self-limited or not, at any temperature that the paper tried, unless one foreign solid stayed favoured. The figures are rev-vdW-DF2's. Its new cases are too few for a pass. Of 6 processes that grew the metal, it grew it in 3, but all of those are just old cases with one more dose. In 6 that grew an oxide or a nitride, it grew no metal, but nothing else either. For 7 precursors, its temperatures of decomposition were a mean 219 K from the published ones (42% of the absolute temperature; +162 K with its sign), or 120 K (23%; +40 K) if their carbon can become graphite, against 85 K for guessing their median. Many of the published ones are only upper bounds, and one is disputed. On the old cases, which are no test of the changes, it grew the metal in 19 of the 24 that did (RPBE in 4, and rev-vdW-DF2 in 2 if every adsorbate crowds every other), and wrongly in 3 of the 11 that didn't. It was off by 78 K (16%; +58 K) in 18 lowest reported temperatures of growth, against 47 K for guessing, and by 267 K (50%; +255 K) in 8 of decomposition, or 126 K (24%; +37 K) with graphite, against 86 K. Temperatures outside 50 to 650 °C count as those ends, and without graphite 9 of the 15 precursors didn't decompose below 650 °C. Most of the processes that grew the metal burn the ligands of Ru, Rh or Ir, and none confirms the model's growth from a chloride, or of a silicide or an aluminide.", "Against the tabulated enthalpies of 26 whole reactions of 12 precursors (halides, carbonyls and RuO₄), for each molecule of precursor, the mean absolute error was 1.57 eV (47% of the mean size) in rev-vdW-DF2, 1.59 (47%) in r²SCAN+rVV10, 1.94 (57%) in optB88-vdW and 1.76 (52%) in RPBE. Every one was too far uphill in every method, so the methods' spread doesn't show this error. VASP repeated three of them in all but RPBE, and was a further 0.05 to 0.36 eV uphill (2% to 13% of the error). In rev-vdW-DF2, 93 differences between them of over 0.3 eV (5.1 on average) were 15% off, and 95% had the right sign. So rev-vdW-DF2 missed our pass mark (0.5 eV and 15%). For 3 that burn two precursors' ligands, the mean absolute error was 5.53 eV (8.9% of the mean size) in rev-vdW-DF2, 4.46 (7.1%) in r²SCAN+rVV10, 5.67 (9.1%) in optB88-vdW and 4.88 (7.8%) in RPBE. So rev-vdW-DF2 missed our pass mark (the same).", "Against 15 barriers of small molecules on Ru, Rh, Ir and NiAl, derived from measurements (three are those of functionals that match molecular beams, one of them RPBE), the mean absolute error was 0.41 eV (46% of the mean size) in rev-vdW-DF2, 0.50 (55%) in r²SCAN+rVV10, 0.35 (39%) in optB88-vdW and 0.16 (18%) in RPBE. On average rev-vdW-DF2 put the 7 from the gas 0.56 eV (77%) too low, the 5 splittings on the surface 0.29 eV (31%) too low and the 3 recombinations 0.28 eV (22%) too high. In rev-vdW-DF2, 29 differences between them of over 0.2 eV (0.87 on average) were 58% off, and 86% had the right sign. So rev-vdW-DF2 missed our pass mark (0.2 eV and 25%, with differences under 50% off and 85% right in sign). RPBE met it. Trends between faces are barely tested. No measured case had a halogen, a precursor or a large ligand, or was on Mo or a silicide.", "Against 9 binding energies of H, O and small molecules on Ru, Rh and Ir, derived from measurements, the mean absolute error was 0.33 eV (29% of the mean size) in rev-vdW-DF2, 0.49 (43%) in r²SCAN+rVV10, 0.33 (29%) in optB88-vdW and 0.29 (25%) in RPBE. In rev-vdW-DF2, all of them were too strong. RPBE's error is mostly that of NH₃ and two alkanes, which it binds too weakly or not at all. In rev-vdW-DF2, 7 differences between them of over 0.2 eV (0.61 on average) were 25% off, and 100% had the right sign. So rev-vdW-DF2 missed our pass mark (0.2 eV and 25%, with differences under 50% off and 85% right in sign). Trends between faces are barely tested. No measured case had a halogen, a precursor or a large ligand, or was on Mo or a compound."], "this_network": {"fragments": 35, "steps": {"with a saddle": 38, "with no saddle on their lowest proposed path": 3, "with an estimated top": 5, "dropped, since a fragment of theirs falls apart by itself": 2, "left out for want of a value": 1}, "layers": 6, "left_out": ["AlHI2* → AlI2* + H*"]}, "how_steps_are_given": "Each functional's list is the reaction energy and the barrier (electronic, in eV), and log10 of the rate constant per second at 200, 300 and 400 °C. All are for the bare face, and count from reactants that lie apart, so crowding changes them. A rate is the constant times each reactant's coverage, and a landing's is for one site at its dose's pressure. The bonds and the prefactor are rev-vdW-DF2's, and the prefactor goes with the electronic barrier at 300 °C. The lists of fastest steps rank only scissions, chosen transfers and desorption, and not additions or most other reverse steps, which may be faster.", "cycle": {"simulation": "rev-vdW-DF2's at 175 °C", "outcome": "self-limited growth", "its last cycle's balance for each Rh atom, to two figures, without traces but with side reactions, which an endless supply of gas can make huge": "0.5 [RhCl3]2(g) + 0.2 [AlI3]2(g) + 3.5 AlI3(g) → RhAl(s) + 2.9 AlClI2(g) + 0.068 Cl2(g) + 2.9 I2(g)", "doubt": "For its gases to leave at 175 °C, the model's crowding has to weaken their binding: I2's by at least 2.5 eV. On a real face they may stay, or react in another way.", "route": "One closed route along that cycle's net flows, for one unit of RhAl. Others run beside it, so its net reaction needn't be the balance. On balance this route takes up no H2.", "net": {"reaction": "1/2 [RhCl3]2(g) + 4 AlI3(g) → RhAl(s) + 3 AlClI2(g) + 3 I2(g)", "electronic energy, and free energy at 200, 300 and 400 °C with each gas at 1 bar, in eV": {"rev-vdW-DF2": [-1.33, -2.16, -2.32, -2.48], "r²SCAN+rVV10": [-1.06, -1.89, -2.05, -2.22], "optB88-vdW": [-1.12, -1.96, -2.12, -2.28], "RPBE": [-1.01, -1.84, -2.0, -2.16]}, "agreement": "The functionals agree on the sign at 300 °C, where they differ by up to 0.32 eV, or 15% of its mean size.", "by_other_methods": {"about": "Enthalpy at 298 K, partly from measurement. The gases and the solid's free atoms are in each method, in Gaussians, with rev-vdW-DF2's vibrations. The atoms condense by their elements' measured enthalpies of sublimation (CRC Handbook, 2000), and a compound forms from its elements in rev-vdW-DF2. It has no spin–orbit coupling, whose lowering of a heavy atom would put deposition further downhill. No rate or simulation uses it. Against the tabulated enthalpies of 12 reductions of gaseous halides and oxides by H₂, the mean absolute error was 0.46 eV (20% of the mean size) in ωB97M-V, 0.55 (23%) in ωB97M(2) and 0.35 (15%) in CCSD(T). So ωB97M-V missed our pass mark (0.5 eV and 15%). On the 26 reactions by which the slabs' methods were checked, the mean absolute error was 0.72 eV (21% of the mean size) in ωB97M-V, 0.85 (25%) in ωB97M(2) and 0.32 (9.4%) in CCSD(T). On the 3 that burn ligands, the mean absolute error was 1.68 eV (2.7% of the mean size) in ωB97M-V, 1.68 (2.7%) in ωB97M(2) and 0.32 (2.1%) in CCSD(T) (on the 1 that gave a value). No scored case had Rh or Ir.", "enthalpy_at_25_°C_eV": {"CCSD(T)": -1.45, "ωB97M-V": -1.7, "ωB97M(2)": -1.16}}}, "doses": [{"dose": "RhCl3", "sum": "1/2 [RhCl3]2(g) → Rh(s) + 3 Cl*", "steps": [{"step": "[RhCl3]2(g) → 2 RhCl3*", "times": "1/2", "rev-vdW-DF2": [-7.37, 0.0, 3.6, 3.5, 3.3], "r²SCAN+rVV10": [-7.99, 0.0, 3.6, 3.5, 3.4], "optB88-vdW": [-7.3, 0.0, 3.6, 3.5, 3.3], "RPBE": [-4.77, 0.0, 2.7, 0.6, -0.9]}, {"step": "RhCl3* → RhCl2* + Cl*, with no saddle by assumption", "note": "Many starts of RhCl3* fell apart as they relaxed on the learned potential PET-MAD, so the simulation lets it split and rejoin with no saddle, beside any path that has one. DFT didn't test that.", "reaction_energy_eV": {"rev-vdW-DF2": -0.93, "r²SCAN+rVV10": -0.91, "optB88-vdW": -0.92, "RPBE": -0.97}}, {"step": "RhCl2* → RhCl* + Cl*", "rev-vdW-DF2": [0.22, 0.35, 9.3, 10.0, 10.4], "r²SCAN+rVV10": [0.18, 0.36, 9.3, 9.9, 10.4], "optB88-vdW": [0.2, 0.33, 9.6, 10.2, 10.6], "RPBE": [0.19, 0.33, 9.6, 10.2, 10.6], "bonds_at_the_saddle": "Rh–Cl 2.99 Å", "log10_prefactor": 13.1}, {"step": "RhCl* → Rh* + Cl*", "rev-vdW-DF2": [-0.08, 0.11, 11.4, 11.6, 11.8], "r²SCAN+rVV10": [-0.1, 0.11, 11.5, 11.7, 11.8], "optB88-vdW": [-0.09, 0.1, 11.5, 11.7, 11.8], "RPBE": [-0.07, 0.12, 11.4, 11.6, 11.7], "bonds_at_the_saddle": "Rh–Cl 2.81 Å", "log10_prefactor": 12.6}, {"step": "Rh* → Rh(s)", "reaction_energy_eV": {"rev-vdW-DF2": -1.04, "r²SCAN+rVV10": -1.07, "optB88-vdW": -0.93, "RPBE": -0.76}}]}, {"dose": "AlI3", "sum": "Rh(s) + 4 AlI3(g) + 3 Cl* → RhAl(s) + 3 AlClI2(g) + 3 I2(g)", "steps": [{"step": "AlI3(g) → AlI3*", "times": "4", "rev-vdW-DF2": [-3.07, 0.0, 4.6, 4.6, 4.5], "r²SCAN+rVV10": [-3.33, 0.0, 4.4, 4.6, 4.5], "optB88-vdW": [-2.98, 0.0, 4.6, 4.6, 4.5], "RPBE": [-1.58, 0.0, 4.6, 4.6, 4.5]}, {"step": "AlI3* → AlI2* + I*", "times": "3", "note": "Its lowest proposed path had no saddle. Any further barrier is the height of a pose on that path over the lowest one.", "rev-vdW-DF2": [-0.28, 0.0, 12.3, 12.2, 12.2], "r²SCAN+rVV10": [-0.33, 0.0, 12.6, 12.5, 12.4], "optB88-vdW": [-0.25, 0.0, 12.5, 12.4, 12.3], "RPBE": [-0.51, 0.0, 13.0, 13.1, 13.1], "log10_prefactor": 12.2}, {"step": "AlI3* → AlI* + 2 I*, with no saddle by assumption", "note": "Many starts of AlI3* fell apart as they relaxed on the learned potential PET-MAD, so the simulation lets it split and rejoin with no saddle, beside any path that has one. DFT didn't test that.", "reaction_energy_eV": {"rev-vdW-DF2": -0.83, "r²SCAN+rVV10": -0.97, "optB88-vdW": -0.76, "RPBE": -1.03}}, {"step": "AlI2* + Cl* → AlClI2*", "times": "3", "rev-vdW-DF2": [-0.05, 0.09, 11.4, 11.6, 11.7], "r²SCAN+rVV10": [0.04, 0.1, 11.4, 11.5, 11.7], "optB88-vdW": [-0.08, 0.06, 11.8, 11.9, 11.9], "RPBE": [0.01, 0.12, 11.0, 11.3, 11.4], "bonds_at_the_saddle": "Al–Cl 3.14 Å", "log10_prefactor": 12.4}, {"step": "AlClI2* → AlClI2(g)", "times": "3", "rev-vdW-DF2": [2.57, 2.57, -9.4, -4.9, -1.7], "r²SCAN+rVV10": [2.77, 2.77, -11.5, -6.6, -3.2], "optB88-vdW": [2.53, 2.53, -9.0, -4.5, -1.4], "RPBE": [3.9, 6.2, 7.7], "log10_prefactor": 17.7}, {"step": "AlI* → Al* + I*", "rev-vdW-DF2": [0.01, 0.44, 7.6, 8.4, 9.0], "r²SCAN+rVV10": [0.03, 0.5, 7.0, 7.9, 8.5], "optB88-vdW": [0.09, 0.46, 7.3, 8.2, 8.8], "RPBE": [0.42, 0.71, 4.8, 6.1, 7.0], "bonds_at_the_saddle": "Al–I 2.74 Å", "log10_prefactor": 12.3}, {"step": "Rh(s) + Al* → RhAl(s)", "reaction_energy_eV": {"rev-vdW-DF2": -1.54, "r²SCAN+rVV10": -1.76, "optB88-vdW": -1.51, "RPBE": -1.76}}, {"step": "2 I* → I2(g)", "times": "3", "note": "No minimum was found for I2*, whose pieces stand for it.", "rev-vdW-DF2": [4.02, 4.02, -26.6, -19.3, -14.2], "r²SCAN+rVV10": [4.47, 4.47, -31.3, -23.2, -17.5], "optB88-vdW": [3.93, 3.93, -25.6, -18.5, -13.5], "RPBE": [3.08, 3.08, -16.5, -11.0, -7.1], "log10_prefactor": 16.1}]}]}, "competing_reactions": {"fastest_steps_of_each_reactant_and_ligand": {"RhCl3*": [{"step": "RhCl3* + Al* → RhCl2* + AlCl*", "note": "Its lowest proposed path had no saddle. Any further barrier is the height of a pose on that path over the lowest one.", "rev-vdW-DF2": [-1.7, 0.0, 13.0, 13.1, 13.1], "r²SCAN+rVV10": [-1.72, 0.0, 13.0, 13.1, 13.1], "optB88-vdW": [-1.74, 0.0, 13.0, 13.1, 13.1], "RPBE": [-2.14, 0.0, 13.0, 13.1, 13.1], "log10_prefactor": 13.1}, {"step": "RhCl3* → RhCl2* + Cl*", "rev-vdW-DF2": [-0.93, 0.08, 11.8, 11.9, 12.0], "r²SCAN+rVV10": [-0.91, 0.24, 10.1, 10.5, 10.8], "optB88-vdW": [-0.92, 0.06, 12.0, 12.1, 12.2], "RPBE": [-0.97, 0.05, 12.1, 12.2, 12.2], "bonds_at_the_saddle": "Rh–Cl 3.06 Å", "log10_prefactor": 12.6}, {"step": "RhCl3* + AlI3* → AlClI3* + RhCl2*", "note": "In DFT further bonds parted beyond its top.", "rev-vdW-DF2": [-0.53, 0.15, 10.2, 10.5, 10.7], "r²SCAN+rVV10": [-0.5, 0.28, 8.9, 9.4, 9.8], "optB88-vdW": [-0.57, 0.12, 10.6, 10.8, 10.9], "RPBE": [-0.79, 0.58, 5.7, 6.8, 7.5], "bonds_at_the_saddle": "Rh–Cl 2.89 Å, Al–Cl 3.21 Å", "log10_prefactor": 11.9}, {"step": "RhCl3* → RhCl3(g)", "rev-vdW-DF2": [4.64, 4.64, -30.7, -22.3, -16.4], "r²SCAN+rVV10": [4.97, 4.97, -34.2, -25.2, -18.9], "optB88-vdW": [4.6, 4.6, -30.3, -21.9, -16.1], "RPBE": [3.01, 3.01, -13.3, -7.9, -4.2], "log10_prefactor": 18.5}], "AlI3*": [{"step": "AlI3* → AlI* + 2 I*, with no saddle by assumption", "values": "as above"}, {"step": "AlI3* → AlI2* + I*", "values": "as above"}, {"step": "RhCl3* + AlI3* → AlClI3* + RhCl2*", "values": "as above"}, {"step": "AlI3* → AlI3(g)", "rev-vdW-DF2": [3.07, 3.07, -14.8, -9.3, -5.5], "r²SCAN+rVV10": [3.33, 3.33, -17.6, -11.6, -7.5], "optB88-vdW": [2.98, 2.98, -13.9, -8.6, -4.9], "RPBE": [1.58, 1.58, 1.0, 3.7, 5.6], "log10_prefactor": 17.6}], "H2*": [{"step": "H2* → 2 H*", "rev-vdW-DF2": [-0.47, 0.01, 13.0, 13.1, 13.1], "r²SCAN+rVV10": [-0.49, 0.0, 13.0, 13.1, 13.1], "optB88-vdW": [-0.45, 0.03, 13.0, 13.1, 13.1], "RPBE": [-0.43, 0.02, 13.0, 13.1, 13.1], "bonds_at_the_saddle": "H–H 1.18 Å", "log10_prefactor": 13.2}, {"step": "H2* → H2(g)", "rev-vdW-DF2": [0.52, 0.52, 9.4, 10.3, 10.9], "r²SCAN+rVV10": [0.71, 0.71, 7.3, 8.5, 9.4], "optB88-vdW": [0.41, 0.41, 10.5, 11.2, 11.6], "RPBE": [0.3, 0.3, 11.7, 12.1, 12.5], "log10_prefactor": 14.8}, {"step": "H2* + Cl* → HCl* + H*", "rev-vdW-DF2": [1.04, -0.2, 2.1, 3.8], "r²SCAN+rVV10": [1.28, 1.51, -2.3, 0.4, 2.3], "optB88-vdW": [1.0, 1.3, 0.0, 2.3, 3.9], "RPBE": [0.75, 1.22, 0.8, 3.0, 4.5], "bonds_at_the_saddle": "H–H 1.25 Å, H–Cl 1.46 Å", "log10_prefactor": 13.7}]}, "the_precursor_alone": {"about": "One dose and purge of the precursor on the clean face at 400 °C, in rev-vdW-DF2's simulation.", "gases_given_off_less_taken_up_per_nm2": {"Cl2(g)": 7500, "[RhCl3]2(g)": -2000, "RhCl3(g)": -1000, "AlCl3(g)": 7.5, "Cl(g)": 0.049}, "left_on_each_nm2": {"Cl*": 7.9, "Rh*": 0.53}, "doubt": "For its gases to leave at 400 °C, the model's crowding has to weaken their binding: Cl2's by at least 2.0 eV. On a real face they may stay, or react in another way.", "one_of_its_routes": "[RhCl3]2(g) → 2 Rh(s) + 3 Cl2(g)", "steps": [{"step": "[RhCl3]2(g) → 2 RhCl3*", "values": "as above"}, {"step": "RhCl3* → RhCl2* + Cl*, with no saddle by assumption", "times": "2", "values": "as above"}, {"step": "RhCl2* → RhCl* + Cl*", "times": "2", "values": "as above"}, {"step": "RhCl* → Rh* + Cl*", "times": "2", "values": "as above"}, {"step": "2 Cl* → Cl2(g)", "times": "3", "note": "No minimum was found for Cl2*, whose pieces stand for it.", "rev-vdW-DF2": [4.26, 4.26, -29.3, -21.6, -16.1], "r²SCAN+rVV10": [4.77, 4.77, -34.7, -26.0, -19.9], "optB88-vdW": [4.27, 4.27, -29.4, -21.6, -16.2], "RPBE": [3.41, 3.41, -20.3, -14.1, -9.8], "log10_prefactor": 15.9}, {"step": "Rh* → Rh(s)", "times": "2", "values": "as above"}]}, "by_thermodynamics": {"about": "Each reactant's most favourable overall reaction by itself or with the film, whatever its rate, among the calculated solids and this network's gases, by rev-vdW-DF2's free energy at 300 °C.", "RhCl3": {"reaction": "2 RhAl(s) + [RhCl3]2(g) → 2 AlCl3(s) + 4 Rh(s)", "electronic energy, and free energy at 200, 300 and 400 °C with each gas at 1 bar, in eV": {"rev-vdW-DF2": [-7.65, -6.23, -5.95, -5.68], "r²SCAN+rVV10": [-7.71, -6.3, -6.02, -5.75], "optB88-vdW": [-8.08, -6.66, -6.38, -6.11], "RPBE": [-4.9, -3.49, -3.21, -2.94]}, "agreement": "The functionals agree on the sign at 300 °C, where they differ by up to 3.17 eV, or 59% of its mean size."}, "AlI3": "none", "H2": "none"}, "decomposition_in_the_gas": {"method": "Single points in Gaussian bases in our DFT code, on PBE0-D3(BJ) structures, for the single steps that a search with the learned potential OrbMol-v2 found likeliest. Saddles have transition-state theory's rates, and bonds that break without one a ceiling, from rejoining at every collision. The rates are for 10 Pa of the vapour in 100 Pa of N2, and are forward ones alone, so less is lost where the products rejoin. Surfaces, chains and routes of several steps aren't counted, and can be far faster. Against 5 measured rates of silanes' and aluminium alkyls' eliminations at high pressure, the rates were off by a mean factor of 18.1 in ωB97M-V, 19.8 in PBE0-D3(BJ) and 86.0 in r²SCAN-D4. As free-energy barriers, in ωB97M-V, 8 differences between them of over 0.2 eV (0.68 on average) were 29% off, and 100% had the right sign. So ωB97M-V missed our pass mark (tenfold, with differences under 50% off and 85% right in sign). No transition metal's rate was checked, nor the slowing at low pressure. These rates aren't in the simulation.", "RhCl3": {"fastest_at_400_°C": "RhCl3 → RhCl2 + Cl", "doubts": ["These are the rates of the route through single RhCl3 alone, and neither the vapour's rate nor a ceiling on it: at 300 °C it's mostly oligomers, which may decompose far faster by themselves.", "Some of these results are doubtful; see the notes after them."], "log10 of the calculated channels' forward rate per second at 200, 300 and 400 °C": {"ωB97M-V": [-12.2, -7.0, -3.5], "PBE0-D3(BJ)": [-12.3, -7.2, -3.6], "r²SCAN-D4": [-15.4, -9.7, -5.8], "ωB97M(2)": [-15.4, -9.7, -5.7], "CCSD(T)": [-13.5, -8.1, -4.4]}, "notes_on_the_results": {"doubts": ["The splitting of Rh2Cl6 isn't counted as decomposition. In ωB97M-V, under 0.1% of the formula units in 10 Pa are single RhCl3 at 100 °C, and 17.1% at 400 °C. The total lacks their reactions with each other, and the oligomers' own channels.", "The fastest channel, RhCl3 → RhCl2 + Cl, needs a change of spin, so its real rate may be lower by many powers of ten."]}}, "AlI3": {"fastest_at_400_°C": "AlI3 → AlI2 + I", "log10 of a ceiling on the calculated channels' forward rate per second at 200, 300 and 400 °C": {"ωB97M-V": [-21.0, -15.3, -11.3], "PBE0-D3(BJ)": [-20.9, -15.2, -11.2], "r²SCAN-D4": [-20.4, -14.8, -10.9], "ωB97M(2)": [-22.0, -16.1, -12.0], "CCSD(T)": [-21.9, -16.1, -12.0]}, "notes_on_the_results": {"doubts": ["The splitting of Al2I6 isn't counted as decomposition. In ωB97M-V, 14.1% of the formula units in 10 Pa are single AlI3 at 100 °C, and 100% at 400 °C. The total lacks their reactions with each other, and the oligomers' own channels."]}}, "H2": {"fastest_at_400_°C": "H2 → 2 H", "log10 of a ceiling on the calculated channels' forward rate per second at 200, 300 and 400 °C": {"ωB97M-V": [-39.8, -31.6, -25.8], "PBE0-D3(BJ)": [-38.0, -30.1, -24.5], "r²SCAN-D4": [-39.4, -31.3, -25.6], "ωB97M(2)": [-39.8, -31.6, -25.8], "CCSD(T)": [-40.2, -31.9, -26.1]}}}}, "simulated_growth": {"about": "Simulated every 25 °C. Growth is the metal's atoms a nm² in the last cycle, and counts from 0.15. It's unlimited, as in chemical vapour deposition, if it's over 30 or if a dose of the precursor by itself still deposits over a quarter as much after 200 to 1,900 s of it, on the shared steps, which lack any traps or routes that this cycle's add. That deposit may then still be changing, by tenfold or more. What one reactant deposits otherwise is named at about that share, and etching is a net loss of the metal. Such rates assume an endless supply of gas. Self-limited growth needn't be saturated, since the cycle may clear the residues that stop a reactant by itself. A window is where growth is self-limited, the metal's share of the deposit is within 9 at.% of the film's, the precursor doesn't go on depositing with its residues, and no foreign solid is named. One is named only if it's favoured at the end of every dose (in unlimited growth, of the precursor's), among the elements and the incomplete set of compounds, nearly all binary, that were calculated. The face also has to hold over one atom a nm² of each of its foreign elements, even if only in whole ligands, so a solid may be favoured within a window too. Of several, the one that gains most for each of its atoms is named, though another may be more stable. All four functionals put every checked deposition from a halide, a carbonyl or RuO4 too far uphill, by about half of its enthalpy's mean size, so a lack of growth, or etching, may be false even where they agree.", "doubt": "Any metal from the precursor by itself grows at this compound face's rates, though it would soon cover the face, so such growth may be false. In rev-vdW-DF2, if it is as volatile as RhI3, RhCl3's dose is over 10,000 times its vapour pressure at 50 to 575 °C, so it would probably just condense there. The model doesn't let it, so any growth there may be false. Near or below the simulated amounts of Cl*, DFT's layers rebuild the face or react, so their saturation is unsure, and a real face may go on reacting. Whether rev-vdW-DF2 has a window rests on which adsorbates are assumed to crowd each other.", "rev-vdW-DF2": {"outcomes": {"50 to 125 °C": "self-limited growth, off the film's composition", "150 to 175 °C": "self-limited growth", "200 to 650 °C": "unlimited growth"}, "°C": [100, 150, 200, 250, 300, 350, 400], "Rh in a cycle": [1.3, 1.7, 3.5, 18, 160, 1000, 5000], "Al in a cycle": [0.022, 1.7, 3.5, 17, 160, 1000, 5000], "Rh from the precursor alone": [0.021, 0.079, 0.93, 15, 150, 1000, 5000]}, "r²SCAN+rVV10": {"outcomes": {"50 °C": "no growth of RhAl, with solid RhI3 favoured", "75 °C": "self-limited growth, off the film's composition, with solid RhI3 favoured", "100 to 175 °C": "self-limited growth, off the film's composition", "275 to 650 °C": "unlimited growth"}, "°C": [100, 150, 200, 250, 300, 350, 400], "Rh in a cycle": [1.1, 1.5, 1.6, 2.8, 7.2, 46, 270], "Al in a cycle": [0, 0.077, 1.6, 2.8, 7.2, 46, 270], "Rh from the precursor alone": [0, 0.029, 0.019, 0.38, 4.6, 42, 260], "at_50_°C_where_the_cycles_give_no_growth": {"left_on_each_nm2": {"Cl*": 7.8, "I*": 6.0, "H*": 5.9}, "most_limiting_step": "Cl* + H* → HCl*, in the dose and purge of RhCl3. Its barrier on the bare face is 1.77 eV. Made ten times faster both ways, it raises the growth a few cycles later from 0.14 to 0.34, the most of 10 tried that pile up no residue. Over the last 20 of 200 more cycles the mean growth is 0.34 with that haste, and 0.14 without."}}, "optB88-vdW": {"outcomes": {"50 °C": "no growth of RhAl, with solid RhI3 favoured", "75 °C": "self-limited growth, off the film's composition, with solid RhI3 favoured", "100 to 150 °C": "self-limited growth, off the film's composition", "225 to 650 °C": "unlimited growth"}, "°C": [100, 150, 200, 250, 300, 350, 400], "Rh in a cycle": [1.2, 1.4, 3.1, 12, 96, 640, 3200], "Al in a cycle": [0, 0.71, 3.1, 12, 96, 640, 3200], "Rh from the precursor alone": [0, 0.02, 0.48, 8.3, 89, 640, 3200], "at_50_°C_where_the_cycles_give_no_growth": {"left_on_each_nm2": {"Cl*": 7.9, "I*": 6.0, "H*": 0.11}}}, "RPBE": {"outcomes": {"50 to 125 °C": "self-limited growth, off the film's composition", "150 to 525 °C": "unlimited growth, off the film's composition", "550 to 650 °C": "unlimited growth"}, "°C": [100, 150, 200, 250, 300, 350, 400], "Rh in a cycle": [1.6, 4.7, 36, 250, 1300, 4900, 14000], "Al in a cycle": [0, 0.063, 3.5, 33, 190, 840, 2900], "Rh from the precursor alone": [0.064, 2.1, 33, 250, 1300, 4900, 14000]}, "rev-vdW-DF2, if every adsorbate crowds every other": {"50 °C": "no growth of RhAl, with solid AlCl3 favoured", "75 to 175 °C": "self-limited growth, off the film's composition", "200 to 550 °C": "unlimited growth, off the film's composition", "575 to 650 °C": "unlimited growth"}, "rev-vdW-DF2, if a metal atom can join or leave the film with one halogen, as at a kink": {"50 to 125 °C": "self-limited growth, off the film's composition", "200 to 650 °C": "unlimited growth"}}, "one_simulated_cycle": {"about": "Cycle 100 of rev-vdW-DF2's simulation at 175 °C, on each nm². Only the largest amounts are given.", "doses": [{"dose": "RhCl3", "gases_given_off_less_taken_up": {"[RhCl3]2(g)": -1.3, "Cl2(g)": 0.18}, "left_after_its_purge": {"Cl*": 7.9, "I*": 4.7, "RhI3*": 0.48, "Rh*": 0.065}, "change_in_solids": {"Rh(s)": 2.6}}, {"dose": "AlI3", "gases_given_off_less_taken_up": {"AlI3(g)": -9.1, "I2(g)": 7.7, "AlClI2(g)": 7.5, "[AlI3]2(g)": -0.53}, "left_after_its_purge": {"I*": 4.7, "RhI3*": 0.48, "Cl*": 0.35}, "change_in_solids": {"RhAl(s)": 2.6, "Rh(s)": -2.6}}, {"dose": "H2", "gases_given_off_less_taken_up": {}, "left_after_its_purge": {"I*": 4.7, "RhI3*": 0.48, "Cl*": 0.34}, "change_in_solids": {}}]}, "simulated_window_up_to_400_°C": {"rev-vdW-DF2": "150 to 175 °C", "r²SCAN+rVV10": "200 to 250 °C", "optB88-vdW": "175 to 200 °C", "RPBE": "none", "agreement": "The functionals disagree on whether there is one.", "rev-vdW-DF2, if every adsorbate crowds every other": "none", "rev-vdW-DF2, if the steps whose tops weren't found have no barrier": "150 to 175 °C", "rev-vdW-DF2, if a metal atom can join or leave the film with one halogen, as at a kink": "150 to 175 °C", "self-limited growth, without the window's other conditions": {"rev-vdW-DF2": "50 to 175 °C", "r²SCAN+rVV10": "75 to 250 °C", "optB88-vdW": "75 to 200 °C", "RPBE": "50 to 125 °C"}}}